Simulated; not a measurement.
{"step": "AlH2F* → AlH2* + F*", "face": "Ni₂Al₃(10-11)", "about": "Part of a network of reactions for the thermal atomic layer deposition of Ni2Al3 on itself. The slab was cut from the crystal at rev-vdW-DF2's lattice (a = 4.023, c = 4.895 Å), and is 8.5 Å thick, with its lowest 56% of atoms held and Al outermost. In rev-vdW-DF2 it had the lowest surface energy of 27 endings of 9 low-index faces that aren't polar, each in its smallest cell, at chemical potentials midway between those of the film's equilibria with its two neighbouring solids. In rev-vdW-DF2's tests of this slab with Cl, CO and an adatom, a finer k-mesh than the energies' moved an energy of adsorption by up to 0.01 eV (0.9%), a wider cell (where the site was the same) by 0.01 eV (0.9%), and more held layers by 0.04 eV (2.9%), where the percentages are of those energies' mean size.", "method": "Plane-wave PAW DFT in our DFT code. rev-vdW-DF2 made the structures and vibrations, from starts that learned potentials proposed, and r²SCAN+rVV10, optB88-vdW and RPBE are single points on those structures. optB88-vdW is close kin to rev-vdW-DF2, so their agreement shows little, and RPBE has no dispersion, so it binds large fragments too weakly. A star marks what is adsorbed. Each fragment is alone in its cell on a clean face, where a film that grows is crowded and rough. Energies are electronic, with no zero-point energy unless they say so. The slab is Al60Ni30, with its lowest 50 atoms held, in a cell of 1.21 nm² by 25 Å, with a dipole correction. Its k-mesh is 2×2 shifted for structures and 3×3 for energies, which are extrapolated from a Gaussian smearing of 0.2 eV. Each energy had a search for lower electronic states. rev-vdW-DF2's also tested for a magnet, and the other methods have spin only where it found one. Wavenumbers are with the slab held still, so by the reduced mass the stretch of a bond to one of its atoms is too low, by up to about half where that atom is much the lighter. Reactants and products are each at their lowest found, and apart, from runs that aren't among those timed here. Free molecules and solids were relaxed in rev-vdW-DF2 too, in cells and meshes of their own, and each method has one cutoff for them and the slab. Atoms count as bonded within 1.22 times the sum of their covalent radii plus 0.1 Å, and hollows of different stacking aren't told apart.", "search": "The learned potential PET-MAD began 18 scans and 40 guesses with the bonds half made, and refined the lowest, which it also tried at 24 other places. Another learned potential climbed from 32 copies of the lowest tops. DFT tried 4 of the lowest paths, and a lower one may exist. Moves between sites and conformers are taken to be faster than the step. One calculator jumped between all these structures, which is the likely cause of any warning on its trajectory's energy.", "known_errors": ["Against 15 barriers of small molecules on Ru, Rh, Ir and NiAl, derived from measurements (three are those of functionals that match molecular beams, one of them RPBE), the mean absolute error was 0.41 eV (46% of the mean size) in rev-vdW-DF2, 0.50 (55%) in r²SCAN+rVV10, 0.35 (39%) in optB88-vdW and 0.16 (18%) in RPBE. On average rev-vdW-DF2 put the 7 from the gas 0.56 eV (77%) too low, the 5 splittings on the surface 0.29 eV (31%) too low and the 3 recombinations 0.28 eV (22%) too high. In rev-vdW-DF2, 29 differences between them of over 0.2 eV (0.87 on average) were 58% off, and 86% had the right sign. So rev-vdW-DF2 missed our pass mark (0.2 eV and 25%, with differences under 50% off and 85% right in sign). RPBE met it. Trends between faces are barely tested. No measured case had a halogen, a precursor or a large ligand, or was on Mo or a silicide.", "In all 26 whole reactions that were checked against tabulated enthalpies (of metal halides, carbonyls and RuO₄), all four methods put the way from the gaseous precursor to the film too far uphill, by a mean 1.6 to 1.9 eV a molecule (47% to 57% of the mean size). Their spread doesn't show this error, and how it's shared among the steps is unknown.", "A random 162 steps were searched again on PET-MAD alone, about three times as hard and from another seed. In rev-vdW-DF2 its top was over 0.1 eV lower (about 14% of a typical barrier) in 24, and that much higher in 11. Only 10 of the lower ones were converged saddles that lead to the products, and those were at most 0.5 eV lower.", "As a test of the program alone, VASP made r²SCAN+rVV10 single points on the same structures for 1099 steps of smaller fragments without spin. Its barriers differed from our DFT code's by a mean 0.004 eV (0.6% of their mean size), and by at most 0.03."], "outcome": "The top is a saddle that was converged on DFT's forces, with a negative curvature along its mode. DFT relaxations from its two sides gave the structures before and after it. Those could stop at 0.05 eV/Å, so either may be a shelf and no true minimum.", "top_above_the_reactants_eV": {"rev-vdW-DF2": 0.4, "r²SCAN+rVV10": 0.37, "optB88-vdW": 0.43, "RPBE": 0.36, "range": "0.07 eV, 18% of their mean size (0.06 eV without RPBE)"}, "top_above_the_free_molecule_eV": {"rev-vdW-DF2": -1.88, "r²SCAN+rVV10": -2.15, "optB88-vdW": -1.9, "RPBE": -1.5, "range": "0.65 eV, 35% of their mean size (0.27 eV without RPBE)", "signs": "agree"}, "reaction_energy_eV": {"rev-vdW-DF2": 0.07, "r²SCAN+rVV10": 0.05, "optB88-vdW": 0.13, "RPBE": 0.09, "range": "0.08 eV, of values near zero (0.08 eV without RPBE)", "signs": "agree"}, "rates": {"about": "By transition-state theory, at kT/h over the highest in free energy of the top and the two sides, with no tunnelling, diffusion or count of equivalent paths. Where two fragments meet, a constant is per site, and is to be multiplied by both coverages. The adsorbate's atoms vibrate harmonically on a rigid slab, with imaginary modes and those under 50 cm⁻¹ raised to that, which understates the entropy of what is loosely bound.", "°C": [200, 300, 400], "forward": {"rev-vdW-DF2_zero_point_change_to_the_top_eV": -0.02, "rev-vdW-DF2_prefactor_over_the_top_at_300_°C_per_s": "6.1e+12", "log10_rate_constant_per_s": {"rev-vdW-DF2": [8.7, 9.4, 9.9], "r²SCAN+rVV10": [9.0, 9.7, 10.2], "optB88-vdW": [8.3, 9.1, 9.7], "RPBE": [9.1, 9.8, 10.2], "range": [0.8, 0.7, 0.5], "range_without_RPBE": [0.7, 0.6, 0.5]}}, "backward": {"rev-vdW-DF2_zero_point_change_to_the_top_eV": -0.01, "rev-vdW-DF2_prefactor_over_the_top_at_300_°C_per_s": "5.9e+12", "log10_rate_constant_per_s": {"rev-vdW-DF2": [9.3, 10.0, 10.4], "r²SCAN+rVV10": [9.4, 10.1, 10.5], "optB88-vdW": [9.7, 10.2, 10.7], "RPBE": [10.0, 10.5, 10.9], "range": [0.7, 0.5, 0.5], "range_without_RPBE": [0.4, 0.2, 0.3]}}, "from_the_gas": {"about": "Of an ideal gas that is trapped at every collision, and then either leaves or takes this step, on 15 sites a nm².", "collisions_per_site_and_s_at_10_Pa": [12000.0, 11000.0, 9800.0], "log10_chance_per_collision": {"rev-vdW-DF2": [0.0, 0.0, 0.0], "r²SCAN+rVV10": [0.0, 0.0, 0.0], "optB88-vdW": [0.0, 0.0, 0.0], "RPBE": [0.0, 0.0, 0.0], "range": [0.0, 0.0, 0.0], "range_without_RPBE": [0.0, 0.0, 0.0]}}}, "in_rev-vdW-DF2": {"apart": {"AlH2F*": "Al to 3 Al; F to 1 Al; H to 1 Al", "AlH2*": "Al to 4 Al; H to 1 Al (×2)", "F*": "F to 2 Al"}, "along_the_path": {"before": {"eV_against_the_top_on_the_structures_mesh": -0.24, "parting_Al1–F2_Å": 2.01, "bonded": "Al to 4 Al; F to 1 Al; H to 1 Al"}, "top": {"eV_against_the_top_on_the_structures_mesh": 0.0, "parting_Al1–F2_Å": 3.03, "bonded": "Al to 4 Al; F to 1 Al; H to 1 Al"}, "after": {"eV_against_the_top_on_the_structures_mesh": -0.13, "parting_Al1–F2_Å": 3.4, "bonded": "Al to 4 Al; F to 2 Al; H to 1 Al"}}, "at_the_top": {"bonds_to_the_slab_Å": {"Al1–Al(s)": [2.65, 2.67, 2.72, 2.81], "F2–Al(s)": [1.77], "H4–Al(s)": [1.72]}, "own_bonds_Å": {"Al1–H3": 1.59, "Al1–H4": 1.78}, "bader_charge_e": -1.44, "bader_charges_e": {"Al1": 1.03, "F2": -0.93, "H3": -0.67, "H4": -0.87}, "work_function_eV": {"clean": 3.87, "with_it": 4.35}, "largest_move_of_a_slab_atom_Å": 0.35, "wavenumbers_cm-1": "92i 137 147 187 254 311 442 468 526 1143 1389 1865", "structure_Å": "Al1 0.00 0.00 1.96; F2 -1.07 -2.82 1.63; H3 -0.14 -0.22 3.53; H4 0.85 1.56 1.82; Al(s) -1.80 0.85 0.10; Al(s) 1.52 -1.10 0.05; Al(s) 0.90 1.67 0.11; Al(s) -1.14 -1.84 0.16"}}, "notes": ["No barrier was sought between the gas and its adsorbed state."], "run_times": ["a search for a fragment's poses with the learned potential PET-MAD (94 atoms): 167 s on 16 vCPUs (AMD EPYC).", "a search for a step's saddles with the learned potential PET-MAD (94 atoms): 996 s on 16 vCPUs (AMD EPYC).", "rev-vdW-DF2 search for a saddle and its ends in our DFT code, with the learned potential PET-MAD choosing the steps, 2 runs (94 atoms): 552 to 649 s each on 16 vCPUs (AMD EPYC, Intel Xeon).", "rev-vdW-DF2 relaxation of a slab in our DFT code (90 atoms): 31 s on 16 vCPUs (AMD EPYC).", "rev-vdW-DF2 single point on a slab in our DFT code, with a search for lower electronic states, 3 runs (90 to 94 atoms): 43 to 650 s each on 16 vCPUs (AMD EPYC, Intel Xeon).", "r²SCAN+rVV10 single point on a slab in our DFT code, with a search for lower electronic states, 2 runs (90 to 94 atoms): 135 to 192 s each on 16 vCPUs (AMD EPYC).", "optB88-vdW single point on a slab in our DFT code, with a search for lower electronic states, 2 runs (90 to 94 atoms): 32 to 65 s each on 16 vCPUs (AMD EPYC, Intel Xeon).", "RPBE single point on a slab in our DFT code, with a search for lower electronic states, 2 runs (90 to 94 atoms): 42 to 44 s each on 16 vCPUs (AMD EPYC).", "searches for saddles and their ends with a learned potential, and not DFT (94 atoms): 12 s on one shared H100.", "rev-vdW-DF2 force constants of an adsorbate by finite differences in our DFT code (94 atoms): 289 s on 16 vCPUs (AMD EPYC)."]}